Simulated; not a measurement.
{"formula": "NiCu3", "space_group": "Cmmm", "property": "phonon spectrum", "method": {"name": "harmonic phonons by finite displacements in r²SCAN", "program": "The DFT code for the forces and phonopy 4.13 for the interpolation, with our own scripts for the force constants and sums", "known_error": "In our tests on crystals that r²SCAN makes metals without moments, the entropy at 298 K was typically 2% from the measured one and at worst 13% too low (13 crystals), the highest optical frequency at Γ, without any longitudinal shift, typically 4% and at worst 14% (14), and the zone's boundary wasn't tested."}, "notes": ["The force constants are from frozen waves at 21 distinct wavevectors, on a superlattice that is at least 14 Å across.", "The electrons are smeared by 0.15 eV, which weakens any anomaly that comes from the Fermi surface.", "The sums over the modes are given whether or not the crystal survives to each temperature, and leave out anharmonicity, thermal expansion and the electrons' part.", "The k-points can move a metal's low modes far: in our tests a denser mesh raised one by half in one metal, and made a large imaginary one real in another.", "An instability that the Fermi surface causes between the calculated wavevectors could be missed, as could a weak one to a uniform strain.", "The Debye temperature is that of a Debye spectrum with the same mean frequency, and can lie far from the usual one, which rests on the sound waves.", "The dispersion's lines are in the reciprocal axes of the conventional cell, and run from Γ up to the wave that doubles the primitive cell. A point with * is interpolated, which is least sure for the lowest branches, and can make a real mode imaginary.", "Wavevectors q are in the reciprocal axes of the conventional cell. After ≡ comes the shortest equivalent one."], "structure": {"cell": {"a": 5.038, "b": 7.007, "c": 2.521}, "sites": [["Ni", "2a", 0, 0, 0], ["Cu", "2b", 0.5, 0, 0], ["Cu", "4f", 0.25, 0.25, 0.5]], "relaxed_in": "r²SCAN", "starting_structure": "a calculated one from the Alexandria database"}, "values": {"has_imaginary_modes": false, "highest_frequency_cm-1": 279, "optical_frequencies_at_gamma_cm-1": [122, 127, 133, 135, 197, 198, 274, 277, 278], "frequencies_at_zone_boundary_cm-1": {"q = (1/2, 1/2, 0)": [87, 87, 94, 95, 167, 174, 187, 197, 203, 210, 257, 259], "q = (1, 0, 1/2)": [121, 127, 133, 134, 183, 186, 189, 204, 268, 271, 276, 279], "q = (1, 0, 0) ≡ (0, 1, 0)": [134, 136, 140, 141, 142, 143, 191, 197, 203, 204, 238, 240], "q = (0, 0, 1/2)": [136, 136, 188, 189, 191, 211, 226, 227, 228, 232, 234, 236], "q = (1/2, 1/2, 1/2)": [157, 158, 161, 173, 186, 189, 191, 205, 249, 254, 254, 258]}, "dispersion_cm-1": {"(ζ, 0, 0)": {"ζ = 0": [0, 0, 0, 122, 127, 133, 135, 197, 198, 274, 277, 278], "ζ = 1/4*": [35, 56, 89, 125, 127, 134, 136, 195, 208, 268, 269, 270], "ζ = 1/2": [69, 110, 129, 133, 137, 139, 162, 182, 225, 245, 247, 252], "ζ = 3/4*": [103, 135, 140, 141, 141, 157, 163, 212, 216, 218, 227, 239], "ζ = 1": [134, 136, 140, 141, 142, 143, 191, 197, 203, 204, 238, 240]}, "(0, ζ, 0)": {"ζ = 0": [0, 0, 0, 122, 127, 133, 135, 197, 198, 274, 277, 278], "ζ = 1/4*": [40, 40, 57, 131, 133, 136, 137, 194, 194, 270, 274, 275], "ζ = 1/2": [78, 78, 111, 134, 136, 151, 159, 183, 184, 257, 264, 265], "ζ = 3/4*": [112, 112, 135, 136, 160, 163, 166, 179, 185, 235, 249, 250], "ζ = 1": [134, 136, 140, 141, 142, 143, 191, 197, 203, 204, 238, 240]}, "(0, 0, ζ)": {"ζ = 0": [0, 0, 0, 122, 127, 133, 135, 197, 198, 274, 277, 278], "ζ = 1/8*": [34, 56, 88, 131, 137, 151, 154, 194, 207, 268, 273, 273], "ζ = 1/4": [69, 109, 151, 160, 161, 183, 187, 189, 225, 252, 259, 260], "ζ = 3/8*": [103, 155, 161, 178, 184, 210, 216, 217, 228, 237, 241, 241], "ζ = 1/2": [136, 136, 188, 189, 191, 211, 226, 227, 228, 232, 234, 236]}}, "density_of_states": {"bin_width_cm-1": 20, "percent_of_modes": [0, 0, 1, 2, 3, 5, 10, 13, 14, 12, 10, 7, 18, 6]}, "mean_frequency_cm-1": 186, "mean_frequency_by_element_cm-1": {"Ni": 194, "Cu": 183}, "debye_temperature_of_the_mean_frequency_K": 357, "widest_gap_cm-1": 0, "zero_point_energy_meV_per_atom": 34.6, "vibrational_free_energy_meV_per_atom": {"50 K": 34, "100 K": 32, "200 K": 17, "298 K": -9, "600 K": -132, "1000 K": -353}, "vibrational_entropy_J_per_K_mol_atoms": {"50 K": 1.7, "100 K": 8.2, "200 K": 20.8, "298 K": 29.8, "600 K": 46.6, "1000 K": 59.2}, "isochoric_heat_capacity_J_per_K_mol_atoms": {"50 K": 4.7, "100 K": 14.3, "200 K": 21.4, "298 K": 23.2, "600 K": 24.5, "1000 K": 24.8}, "isochoric_specific_heat_at_298_K_J_per_g_K": 0.373, "mean_on_site_force_constant_N_per_m": {"Ni": 139, "Cu": 136}, "rms_displacement_along_one_axis_at_298_K_Å": {"Ni": 0.073, "Cu": 0.074}, "rms_displacement_along_one_axis_at_0_K_Å": {"Ni": 0.041, "Cu": 0.04}, "rms_displacement_by_axis_at_298_K_Å": {"Ni": {"a": 0.072, "b": 0.072, "c": 0.074}, "Cu": {"a": 0.074, "b": 0.074, "c": 0.074}}}, "ground_state": {"method": "r²SCAN", "program": "dft", "energy_above_hull_meV_per_atom": 24, "magnetic_order": "none"}, "notes_on_the_results": {"notes": ["The zone's boundary is listed only where a wave doubles the cell. The softest mode there has 100% of its kinetic energy on Cu. Cu moves furthest.", "The spectrum has no gap wider than 6 cm⁻¹."]}, "run_times": {"this_property": ["r²SCAN single point (4 atoms, 3,072 k-points): 26 s on 4 vCPUs (Intel Xeon).", "r²SCAN single point, 76 runs: from 18 s (4 atoms, 3,072 k-points) to 11 min (32 atoms, 384 k-points) on 16 vCPUs, summing to 4.7 h.", "phonopy, phonon spectrum and thermal properties from given force constants (4 atoms): 2 s on 4 vCPUs (Intel Xeon).", "phonopy, phonon density of states from given force constants (4 atoms): 3 s on 4 vCPUs (Intel Xeon).", "phonopy, phonon dispersion from given force constants (4 atoms): 1 s on 4 vCPUs (Intel Xeon).", "Together these used 75 vCPU-hours."]}}